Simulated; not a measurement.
{"formula": "SrPtSi2", "space_group": "R-3m", "property": "orbital make-up of the electronic states", "method": {"name": "r²SCAN, with Löwdin's projections of the states", "program": "our DFT code", "known_error": "In our tests on 61 crystals, our DFT code and VASP agreed within 0.05 eV on a centre and 1 point on a share nine times in ten, but another choice of orbitals often changes a share by 10 to 60% of itself, and typically moves a centre by 0.1 eV, or by 0.3 for an early metal's d and 0.7 for a metal's p."}, "notes": ["Our DFT code projects the states on free atoms' orbitals, made orthogonal by Löwdin's method, and our own script averages over energy, so counts and shares are approximate.", "A shell's centre is the mean energy of the middle 80% of its filled states, over all its element's atoms, and its marks are the means around their 10% and 90% points. Its count includes its share of the bonds, so a formally empty shell has one too.", "Energies are from the Fermi level, and states are counted down to −12 eV, or −17 for Si 3p. A shell may have gaps between its marks, so its centre is a mean and needn't be a level. Weight in a distant band can pull a mark far out, and the centre too.", "Densities of states are of both spins, and are converged to about 5%, except beside narrow peaks and in dips. Those at the Fermi level are averaged over about 0.1 eV, so beside a steep edge they take in its tail.", "The rest of the states lies in shells that aren't named, such as most elements' outer s, or in no orbital, as between the atoms. Most metals' empty p shells aren't projected on, so their neighbours' counts and shares take in part of that weight.", "The empty d shell of Sr is projected on for the shares, and not for the counts.", "The d shell of Sr is wide enough to take in part of the neighbours' states, so its weight at the Fermi level can be too high.", "These states are calculated without spin–orbit coupling, which would split Pt 5d."], "structure": {"cell": {"a": 4.107, "c": 16.993}, "sites": [["Sr", "3a", 0, 0, 0], ["Pt", "3b", 0, 0, 0.5], ["Si", "6c", 0, 0, 0.2091]], "relaxed_in": "r²SCAN", "starting_structure": "a calculated one from the Alexandria database"}, "values": {"filled_shells": {"Pt 5d": {"electrons_per_atom": 9.0, "centre_eV": -4.43, "lower_mark_eV": -6.9, "upper_mark_eV": -2.3}, "Si 3p": {"electrons_per_atom": 3.1, "centre_eV": -3.4, "lower_mark_eV": -7.7, "upper_mark_eV": -0.7}}, "states_at_the_fermi_level_per_eV_per_atom": 0.27, "mean_states_per_eV_per_atom_in_ranges_from_the_fermi_level": {"−1.5 to 0 eV": 0.49, "−0.3 to 0 eV": 0.29, "0 to 0.3 eV": 0.27, "0 to 1.5 eV": 0.27}, "shares_at_the_fermi_level_percent": {"Si 3p": 49, "Sr 4d": 27, "Pt 5d": 13, "the rest": 11}, "states_at_the_fermi_level_per_eV_per_atom_of_its_element": {"Sr 4d": 0.29, "Pt 5d": 0.13, "Si 3p": 0.26}}, "ground_state": {"method": "r²SCAN", "program": "our DFT code", "energy_above_hull_meV_per_atom": 58, "magnetic_order": "none"}, "notes_on_the_results": {"notes": ["Within 1.5 eV of the Fermi level the density of states, per eV and atom and averaged over about 0.1 eV, is highest (0.84) at −0.85 eV. It stays above half of that from −1.33 to −0.58 eV. Within 1.5 eV of the Fermi level it is lowest (0.23) at +0.65 eV.", "The remaining notes are on the crystal's structure and ground state.", "The crystal's relaxation began in space group C2/m with 4 atoms in the primitive cell, and ended within 0.03 Å of the higher symmetry of space group R-3m.", "Another structure of this formula, one from Alexandria in space group Cmcm, lies 45 meV per atom below the crystal."]}, "run_times": {"this_property": ["Our DFT code, r²SCAN single point with density of states, 2 runs (4 atoms, 10×10×10 k-mesh, 19×19×19 k-mesh for the density of states): 6 to 11 s each on 16 vCPUs.", "Of these, the runs added for the analysis of the shells (methods run: r²SCAN) used 2.9 vCPU-minutes.", "Of these, the runs added for the analysis of the Fermi level (methods run: r²SCAN) used 96 vCPU-seconds.", "A calculation may also rest on runs that weren't added for it."]}}